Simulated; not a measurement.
{"formula": "Mg2V4O9", "space_group": "C2/c", "property": "surface energy and work function", "of": {"face": "(1 0 -1)", "termination": "2 O, with O at 0.13 Å beneath it as cut"}, "method": {"name": "r²SCAN on a slab", "program": "dft", "known_error": "In our r²SCAN tests on four faces of Fe and Ni, work functions were 0.25 to 1.0 eV too low, and Fe's mean surface energy matched measurement; other magnets' are untested."}, "notes": ["The slab was started in the crystal's magnetic order, and no other was tried at the face.", "The surface stress is rough: in our test on one face of a metal, it went from 0.8 to 1.9 N/m with the mesh and the thickness.", "The moments are sizes, for each element's outermost atoms, however deep those lie. Each is within a sphere whose radius is about 0.4 of its atom's shortest bond, so a change in that bond at the face changes the value by that alone.", "The cut breaks 9.9 V–O (1.87 to 1.94 Å) and 4.9 Mg–O (2.01 Å) bonds per nm², for the two new faces together.", "The slab's atoms weren't shaken in DFT, so any distortion that orders the orbitals at the face may have been missed. In our tests with a U on six faces whose ions have a choice of orbitals, shaking lowered two surface energies, by 12 and 23%.", "The slab is bare and stoichiometric. A learned potential (PET-OMat) chose its cut and starting positions, from which r²SCAN relaxed it, with its middle held. A reconstruction may have been missed, and no other thickness was tried.", "The remaining notes are on the crystal's structure and ground state.", "Without a U, r²SCAN can turn an insulating oxide or halide with moments into a metal.", "r²SCAN can give a metal moments that are too large, or that the real one lacks, and can choose the wrong order."], "caution": "Some of these results are doubtful; see the notes after them.", "structure": {"cell": {"a": 8.646, "b": 4.998, "c": 13.709, "beta": 90.32}, "sites": [["Mg", "8f", -0.0015, 0.0086, 0.3528], ["V", "8f", 0.1623, 0.5058, 0.0176], ["V", "8f", 0.1648, 0.4885, 0.8139], ["O", "4e", 0, 0.3244, 0.25], ["O", "8f", 0.0079, 0.3557, 0.9163], ["O", "8f", 0.163, 0.1605, 0.7509], ["O", "8f", 0.1733, 0.2083, 0.4177], ["O", "8f", 0.1881, 0.1605, 0.0804]], "relaxed_in": "r²SCAN", "starting_structure": "a calculated one from the Alexandria database", "slab": {"atoms": 90, "thickness_A": 11.0, "surface_cell": {"a": 5.0, "b": 16.17, "gamma": 90.0}}}, "values": {"surface_energy_J_per_m2": 1.28, "work_function_eV": 3.81, "tensile_surface_stress_averaged_over_directions_N_per_m": 0.1, "outer_atoms_move_out_from_slab_middle_A": {"O": -0.03}, "moment_within_spheres_of_topmost_atoms_μB": {"V": 0.89}, "their_moment_within_spheres_in_the_crystal_μB": {"V": 1.16}}, "ground_state": {"method": "r²SCAN", "program": "dft", "energy_above_hull_meV_per_atom": 23, "magnetic_order": "ferromagnetic"}, "notes_on_the_results": {"notes": ["Relaxed in a learned potential, the crystal itself gains a little by distorting, which may have lowered this surface energy by up to 0.08 J/m².", "In r²SCAN+U (U = 1 eV on V) the crystal is a metal. Here it's relaxed and cut without the U, which our slabs keep only for closed shells, or for magnets with a clear gap. The slab's d or f electrons may still have settled in other orbitals than the crystal's, which isn't checked directly.", "Another cut of this face gives 1.28 J/m²."]}, "run_times": {"this_property": ["The learned potential PET-OMat, first guess at the structure, which DFT may not use (30 atoms): 10 s on 4 vCPUs (AMD EPYC).", "The learned potential PET-OMat, screening and relaxations of candidate slabs, 4 runs: from 1.8 min (at most 96 atoms, 1 face) to 7.1 min (at most 96 atoms, 11 faces) on 16 vCPUs, summing to 17 min.", "r²SCAN relaxation in a fixed cell, 4 runs (spin-polarised, cell with vacuum): from 2.6 min (30 atoms, 64 k-points, 8 steps) to 12 min (90 atoms, 24 k-points, 18 steps) on 16 vCPUs (AMD EPYC), summing to 29 min.", "r²SCAN single point, 7 runs (spin-polarised): from 81 s (30 atoms, 605 k-points) to 6.6 min (90 atoms, 44 k-points, cell with vacuum) on 16 vCPUs (AMD EPYC), summing to 22 min.", "Together these used 18 vCPU-hours.", "These runs were for 4 cuts of its faces together."]}}